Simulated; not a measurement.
{"material": "amorphous SiO₂/largely crystalline HfO₂ with an oxide layer of Ge, at 10.9×10¹⁴ cations/cm²", "family": "thinner and thicker dipole layers between amorphous silica and largely crystalline hafnia", "design": {"dopant": "Ge", "codopant": null, "share": 50, "cations": 12}, "added_cations_1e14_per_cm2": {"Ge": 10.88}, "method": "Learned potentials made this structure. NEP89 quenched the two films, and PET-MAD relaxed them, and then, with every mass set to 25 u, melted the middle of the stack at 5000 K, held it at 3200 K for 4.5 ps, cooled it to 1400 K in 9 ps and then to 100 K, and relaxed it. r²SCAN at 500 eV (PAW, Γ point, dipole correction) then relaxed it for up to 12 steps, towards 0.12 eV/Å. Atoms tagged 0 stayed where the potentials put them, and those tagged 2 moved as one body. The undoped stacks' and crystalline oxides' values were calculated beforehand in the DFT code, with the same PAW files. A threshold shift is the vacuum step of a blank, which is the same stack with a layer of HfO₂, less this stack's. The blank's layer has as many cations as this one. What HSE06 adds to the blank is taken from a blank with eight. No cell was tested for whether bonds still join the silica to the hafnia.", "check_against_measurements": "At this dose the method failed its check. With La, Al and Y, mean shifts from the blank were 0.37 V off, where predicting no shift gives 0.29, though the three came out in the measured order. From the stack with no layer, which wasn't the check's zero, they were 0.20 V off. The measured values were interpolated or scaled from other doses, and the other elements and quantities are unchecked at this one. No measured shift was compared for Ge.", "limits": "There is no silicon channel, gate metal or fixed charge, and the layer was put at the interface by hand. The potentials have no explicit long-range electrostatics. PET-MAD's energies favour large dipoles more than r²SCAN's do, so it probably exaggerates differences between layers. The slab's free faces can set its gap. The melt's height is fixed by an assumed volume for each oxide, which the added thickness mostly repeats.", "note": "This is one small glass. Its step scatters from glass to glass by 0.6 to 1.2 V, depending on the layer, so only the mean of many is a prediction. A state's shares are as the DFT code divides it among the atoms, and another division would give other shares.", "zero_of_the_shifts": "The blank only adds HfO₂ to HfO₂, which should shift nothing, yet its vacuum step lies 0.41 ± 0.05 V from that of the stack with no layer, for an unknown cause. So the zero of these shifts is unsure by about that much, and those from the blank were mostly more negative than the measured ones. This layer's mean shift is negative from the blank and positive from the stack with no layer, so the calculation doesn't show which way it moves a threshold.", "threshold_shift_of_all_cells_V": {"mean": -0.323, "standard_error": 0.074, "cells": 127, "mean_from_the_stack_with_no_layer": 0.088}, "r2SCAN": {"vacuum_step_hafnia_less_silica_eV": -1.819, "slab_gap_eV": 3.938, "highest_filled_state_shares": {"Si": 0.0, "O": 0.95, "Hf": 0.03, "Ge": 0.02}, "lowest_empty_state_shares": {"Si": 0.01, "O": 0.53, "Hf": 0.25, "Ge": 0.21}, "threshold_shift_V": 0.773, "largest_force_left_eV_per_angstrom": 0.083, "dopants": {"Ge": {"effective_coordination_number": 4.12, "oxygen_bond_angstrom": 1.766, "share_of_its_oxygens_on_Si": 0.3, "share_of_its_oxygens_on_Hf": 0.52}}, "Si_O_Si_bridges": 41, "oxygens_on_one_Si": 14, "O_O_bonds": 0}, "structure_from_the_learned_potentials": {"cell_angstrom": [10.5, 10.5, 30.0], "elements": "Si O O Si Si Si Si O O Si Si O Si O O O O O O Si O O Si O O O O Si O Si O Si O O O O O O Si O O O Si O Si O Si Si O Si O Si Si O O Si O O O O O O O Si O Si O O O O O O O O O Hf Hf Hf O O O Hf O Hf O Hf O Hf Hf Hf O O O Hf O O Hf Hf O O Hf Hf O O O Hf O O Hf O O Hf O O O O O Hf Hf O O Hf O O Hf O O Hf Hf O O O O O O O O O O O Hf O O O Ge O Ge O O Ge Ge O Ge Ge O O O O Ge O Ge O O O O O Ge O O O Ge O O O O O O O Ge Ge", "tags": "000110000011010101110110011001011111011101001111100011011110010010101010121212222212222122112112112121211122111211212122112212222111211211211122111111111111111111111111111111111111", "positions_angstrom": [[0.76, 0.581, 5.709], [4.452, 4.374, 7.875], [8.65, 3.185, 6.598], [3.286, 8.525, 14.52], [10.008, 6.627, 11.615], [4.683, 7.5, 6.408], [5.706, 1.906, 5.801], [0.191, 9.733, 6.416], [2.17, 0.05, 5.056], [8.631, 1.666, 6.009], [6.206, 7.218, 10.39], [4.597, 7.288, 10.159], [9.533, 9.768, 7.558], [9.998, 5.504, 17.257], [4.379, 6.017, 5.795], [0.475, 6.656, 12.935], [1.183, 1.844, 6.634], [9.628, 8.939, 14.063], [9.776, 5.043, 11.341], [8.441, 1.366, 11.599], [5.341, 3.475, 5.537], [5.731, 10.093, 8.993], [6.756, 4.673, 12.029], [3.704, 10.429, 7.311], [3.813, 7.754, 7.764], [4.789, 10.337, 11.431], [10.488, 7.2, 10.166], [9.352, 4.511, 7.202], [2.787, 3.875, 5.898], [6.193, 8.971, 14.472], [4.206, 8.718, 5.418], [9.104, 3.965, 10.32], [10.335, 9.662, 9.015], [5.503, 3.712, 12.244], [9.371, 2.378, 10.693], [7.087, 0.948, 10.793], [7.197, 1.58, 5.258], [6.753, 8.69, 10.822], [3.184, 4.41, 8.951], [6.386, 6.206, 11.648], [8.646, 0.603, 7.251], [3.961, 1.432, 9.548], [1.56, 3.396, 6.845], [2.054, 3.38, 8.391], [3.287, 7.349, 9.201], [3.545, 4.085, 10.457], [0.655, 8.688, 10.048], [3.635, 0.901, 11.054], [2.2, 8.46, 9.615], [7.62, 7.162, 7.557], [9.89, 1.242, 5.016], [4.726, 0.668, 8.341], [6.143, 10.153, 10.565], [0.569, 9.038, 11.652], [8.622, 8.436, 7.554], [8.641, 9.089, 12.752], [7.064, 6.798, 9.063], [5.935, 2.43, 15.094], [3.512, 1.966, 12.249], [9.582, 4.357, 8.798], [0.354, 4.46, 6.566], [8.742, 7.595, 12.065], [4.675, 0.869, 5.082], [4.265, 4.461, 6.25], [9.082, 10.401, 11.886], [3.661, 10.243, 5.686], [2.572, 5.911, 9.034], [8.454, 5.859, 6.973], [4.794, 1.498, 17.297], [5.608, 1.663, 7.418], [7.528, 4.115, 10.706], [6.298, 7.531, 6.67], [9.47, 6.9, 19.284], [6.58, 1.552, 24.982], [5.013, 8.552, 21.409], [5.142, 1.551, 23.456], [3.041, 4.873, 17.954], [10.398, 5.046, 23.452], [6.255, 10.3, 23.169], [9.025, 5.045, 24.92], [3.729, 6.806, 22.977], [10.392, 1.55, 23.453], [5.09, 5.442, 14.862], [5.14, 8.552, 23.462], [3.727, 10.304, 22.974], [7.728, 10.299, 24.554], [8.987, 3.291, 22.969], [0.95, 6.645, 20.291], [7.73, 6.798, 24.554], [7.731, 3.296, 24.552], [4.863, 4.875, 21.368], [2.642, 5.092, 16.076], [3.769, 8.556, 24.934], [9.095, 3.313, 20.67], [6.438, 6.588, 20.042], [8.981, 6.801, 22.97], [3.47, 10.022, 20.922], [6.395, 0.151, 19.844], [1.328, 8.551, 24.981], [10.068, 5.175, 21.276], [2.478, 6.801, 24.559], [6.941, 5.732, 15.341], [6.264, 3.299, 23.161], [6.858, 5.693, 17.318], [7.562, 4.17, 19.786], [1.228, 1.697, 19.305], [1.014, 3.298, 23.161], [6.586, 5.047, 24.982], [9.077, 0.074, 17.104], [5.02, 0.976, 21.075], [8.218, 3.848, 15.784], [2.48, 3.298, 24.555], [2.605, 2.643, 20.499], [10.114, 8.417, 21.305], [1.007, 6.8, 23.168], [2.568, 8.051, 20.637], [1.005, 10.302, 23.168], [8.325, 7.231, 20.789], [2.476, 10.302, 24.558], [9.021, 8.551, 24.925], [2.626, 1.735, 15.272], [4.258, 6.836, 20.682], [3.771, 1.551, 24.93], [3.736, 3.297, 22.973], [2.972, 8.712, 18.042], [6.256, 6.802, 23.171], [1.334, 5.048, 24.981], [10.392, 8.551, 23.454], [5.147, 5.048, 23.458], [9.166, 6.045, 14.822], [4.441, 9.684, 19.133], [7.724, 9.148, 20.41], [8.977, 10.301, 22.967], [3.786, 6.865, 18.638], [2.486, 5.486, 21.189], [6.581, 8.55, 24.984], [10.331, 1.646, 21.355], [7.904, 1.278, 20.552], [1.328, 1.554, 24.983], [1.46, 5.369, 18.917], [9.485, 10.382, 20.779], [2.261, 0.292, 17.878], [3.774, 5.05, 24.926], [9.021, 1.545, 24.927], [10.334, 7.364, 14.407], [2.233, 9.573, 13.873], [1.365, 10.308, 12.555], [0.71, 7.486, 15.885], [7.178, 9.529, 13.307], [10.236, 7.3, 17.461], [9.811, 4.642, 15.774], [3.354, 8.7, 16.141], [6.233, 1.081, 16.317], [3.32, 3.949, 21.282], [4.738, 8.697, 13.836], [10.243, 3.008, 19.163], [1.662, 0.082, 20.456], [0.097, 0.909, 16.161], [6.422, 5.149, 18.907], [2.372, 2.863, 17.861], [7.568, 2.704, 14.514], [8.18, 2.084, 13.021], [7.105, 0.524, 17.928], [1.104, 7.931, 18.459], [7.995, 1.219, 15.678], [2.166, 0.272, 11.069], [3.81, 3.648, 12.097], [2.849, 4.459, 13.269], [2.806, 7.047, 14.105], [7.406, 4.539, 13.539], [0.896, 1.818, 14.932], [0.362, 3.518, 14.972], [9.979, 0.308, 18.879], [5.911, 9.993, 15.678], [9.097, 8.615, 17.119], [0.626, 1.219, 13.301], [4.832, 4.411, 18.766], [6.898, 7.636, 15.013], [3.106, 1.529, 16.941], [3.392, 5.489, 14.574]]}, "structure_after_r2SCAN": {"cell_angstrom": [10.5, 10.5, 30.0], "elements": "Si O O Si Si Si Si O O Si Si O Si O O O O O O Si O O Si O O O O Si O Si O Si O O O O O O Si O O O Si O Si O Si Si O Si O Si Si O O Si O O O O O O O Si O Si O O O O O O O O O Hf Hf Hf O O O Hf O Hf O Hf O Hf Hf Hf O O O Hf O O Hf Hf O O Hf Hf O O O Hf O O Hf O O Hf O O O O O Hf Hf O O Hf O O Hf O O Hf Hf O O O O O O O O O O O Hf O O O Ge O Ge O O Ge Ge O Ge Ge O O O O Ge O Ge O O O O O Ge O O O Ge O O O O O O O Ge Ge", "tags": "000110000011010101110110011001011111011101001111100011011110010010101010121212222212222122112112112121211122111211212122112212222111211211211122111111111111111111111111111111111111", "positions_angstrom": [[0.76, 0.581, 5.709], [4.452, 4.374, 7.875], [8.65, 3.185, 6.598], [3.476, 8.64, 14.374], [10.074, 6.617, 11.546], [4.683, 7.5, 6.408], [5.706, 1.906, 5.801], [0.191, 9.733, 6.416], [2.17, 0.05, 5.056], [8.631, 1.666, 6.009], [6.2, 7.207, 10.388], [4.59, 7.246, 10.165], [9.533, 9.768, 7.558], [10.164, 5.583, 17.126], [4.379, 6.017, 5.795], [0.629, 6.653, 12.793], [1.183, 1.844, 6.634], [9.857, 8.981, 13.972], [9.79, 5.04, 11.306], [8.516, 1.341, 11.508], [5.341, 3.475, 5.537], [5.712, 10.078, 8.998], [6.815, 4.641, 11.978], [3.704, 10.429, 7.311], [3.813, 7.754, 7.764], [4.787, 10.394, 11.419], [10.512, 7.218, 10.1], [9.352, 4.511, 7.202], [2.787, 3.875, 5.898], [6.4, 9.021, 14.453], [4.206, 8.718, 5.418], [9.131, 3.945, 10.294], [10.345, 9.679, 9.004], [5.583, 3.667, 12.245], [9.428, 2.36, 10.603], [7.138, 0.901, 10.764], [7.197, 1.58, 5.258], [6.718, 8.675, 10.86], [3.188, 4.414, 8.938], [6.423, 6.17, 11.616], [8.646, 0.603, 7.251], [3.992, 1.485, 9.522], [1.56, 3.396, 6.845], [2.054, 3.38, 8.391], [3.291, 7.334, 9.194], [3.651, 4.121, 10.421], [0.69, 8.704, 10.01], [3.641, 0.958, 11.016], [2.233, 8.473, 9.594], [7.62, 7.162, 7.557], [9.89, 1.242, 5.016], [4.726, 0.668, 8.341], [6.139, 10.143, 10.566], [0.668, 9.043, 11.618], [8.622, 8.436, 7.554], [8.812, 9.115, 12.702], [7.065, 6.812, 9.062], [6.162, 2.472, 15.037], [3.507, 2.022, 12.21], [9.582, 4.357, 8.798], [0.354, 4.46, 6.566], [8.837, 7.604, 12.048], [4.675, 0.869, 5.082], [4.265, 4.461, 6.25], [9.209, 10.403, 11.783], [3.661, 10.243, 5.686], [2.554, 5.907, 9.021], [8.454, 5.859, 6.973], [5.063, 1.588, 17.213], [5.608, 1.663, 7.418], [7.553, 4.073, 10.651], [6.298, 7.531, 6.67], [9.76, 6.968, 19.144], [6.921, 1.614, 24.815], [5.345, 8.623, 21.238], [5.483, 1.613, 23.29], [3.302, 5.0, 17.818], [10.738, 5.108, 23.285], [6.595, 10.362, 23.003], [9.366, 5.107, 24.754], [4.069, 6.868, 22.81], [10.733, 1.613, 23.286], [5.293, 5.543, 14.643], [5.48, 8.614, 23.295], [4.067, 10.366, 22.807], [8.068, 10.362, 24.387], [9.327, 3.353, 22.802], [1.261, 6.716, 20.148], [8.071, 6.861, 24.388], [8.071, 3.358, 24.385], [5.239, 4.949, 21.23], [2.912, 5.28, 15.963], [4.109, 8.618, 24.767], [9.412, 3.365, 20.505], [6.76, 6.646, 19.865], [9.321, 6.863, 22.803], [3.775, 10.099, 20.766], [6.718, 0.218, 19.752], [1.669, 8.613, 24.814], [10.401, 5.234, 21.118], [2.818, 6.863, 24.392], [7.138, 5.759, 15.202], [6.604, 3.361, 22.994], [7.016, 5.65, 17.161], [7.866, 4.204, 19.626], [1.534, 1.767, 19.137], [1.354, 3.361, 22.994], [6.926, 5.109, 24.815], [9.35, 0.149, 16.97], [5.348, 1.066, 20.967], [8.457, 3.872, 15.664], [2.82, 3.361, 24.389], [2.964, 2.665, 20.348], [10.451, 8.468, 21.147], [1.347, 6.863, 23.001], [2.891, 8.12, 20.478], [1.345, 10.364, 23.001], [8.634, 7.296, 20.642], [2.816, 10.364, 24.391], [9.361, 8.613, 24.758], [2.877, 1.856, 15.132], [4.588, 6.901, 20.499], [4.111, 1.613, 24.764], [4.076, 3.359, 22.806], [3.23, 8.815, 17.905], [6.596, 6.864, 23.004], [1.674, 5.11, 24.815], [10.732, 8.614, 23.287], [5.487, 5.11, 23.291], [9.344, 6.088, 14.672], [4.733, 9.782, 18.996], [8.059, 9.211, 20.268], [9.317, 10.364, 22.801], [4.077, 6.968, 18.47], [2.861, 5.518, 20.955], [6.921, 8.612, 24.818], [10.674, 1.707, 21.187], [8.236, 1.345, 20.429], [1.668, 1.616, 24.816], [1.696, 5.487, 18.722], [9.829, 10.436, 20.615], [2.56, 0.394, 17.713], [4.115, 5.112, 24.76], [9.361, 1.608, 24.76], [10.542, 7.384, 14.272], [2.441, 9.71, 13.741], [1.426, 10.361, 12.487], [0.946, 7.483, 15.732], [7.387, 9.591, 13.302], [10.507, 7.358, 17.323], [10.015, 4.711, 15.646], [3.528, 8.774, 15.996], [6.496, 1.132, 16.247], [3.727, 3.988, 21.067], [4.96, 8.799, 13.768], [10.553, 3.082, 19.001], [1.962, 0.114, 20.26], [0.371, 1.076, 16.126], [6.689, 5.169, 18.789], [2.663, 2.98, 17.715], [7.778, 2.734, 14.415], [8.294, 2.078, 12.912], [7.402, 0.615, 17.839], [1.376, 8.024, 18.307], [8.239, 1.244, 15.542], [2.159, 0.364, 10.98], [3.892, 3.682, 12.057], [2.972, 4.562, 13.201], [2.998, 7.176, 13.899], [7.562, 4.524, 13.44], [1.134, 1.934, 14.84], [0.63, 3.639, 14.861], [10.279, 0.382, 18.728], [6.133, 10.027, 15.676], [9.388, 8.694, 16.99], [0.717, 1.265, 13.27], [5.058, 4.494, 18.741], [7.09, 7.676, 14.982], [3.394, 1.651, 16.792], [3.59, 5.64, 14.423]]}, "run_times": ["melt and quench of 2 cells with the learned potential PET-MAD, 64 runs (180 atoms): 3,212 to 9,440 s each on 4 vCPUs (AMD EPYC, Intel Xeon).", "r²SCAN relaxation, 128 runs (180 atoms): 86 to 940 s each on 16 vCPUs (AMD EPYC, Intel Xeon).", "HSE06 single point, 4 runs (180 atoms): 495 to 1,134 s each on 16 vCPUs (AMD EPYC)."]}